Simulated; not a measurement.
{"formula": "TiNbCu2Sn4", "space_group": "P4mm", "property": "plasma frequency and Fermi velocity", "method": {"name": "r²SCAN", "program": "The DFT code and BoltzTraP2 26.3.1", "known_error": "In our tests on 28 metals, its plasma frequencies missed the measured ones by 13% in the median and were mostly too high, most of all in the magnets Fe and FeSn, at 1.7 and 2.6 times the measured."}, "notes": ["BoltzTraP2 interpolated the bands from 324 irreducible k-points. The sums over the Fermi surface are at 300 K, without spin–orbit coupling. The plasma frequency is Drude's, unscreened. All electrons are taken to have one mean free path λ, which isn't calculated. Correlations that make electrons heavier are left out.", "The remaining notes are on the crystal's structure and ground state.", "r²SCAN puts grey tin, the reference for Sn, about 0.1 eV per atom too far below white tin, the metal (against the real difference in Mehl et al., arXiv:2010.07168). So a metal's formation energy can be about 0.1 eV too high for each Sn atom, as our fit to measured intermetallics also finds, with a wide scatter. That changes its energy above the hull only where elemental Sn is a competing phase."], "values": {"plasma_frequency_eV": 2.38, "rms_fermi_velocity_1e5_m_per_s": 3.64, "resistivity_times_mean_free_path_1e-16_ohm_m2": 33.8, "lowest_plasma_frequency_eV": 1.68, "highest_plasma_frequency_eV": 2.67, "resistivity_times_mean_free_path_along_best_axis_1e-16_ohm_m2": 27.6, "resistivity_times_mean_free_path_along_worst_axis_1e-16_ohm_m2": 62.0}, "structure": {"cell": {"a": 4.047, "c": 9.112}, "sites": [["Ti", "1a", 0, 0, 0], ["Nb", "1b", 0.5, 0.5, 0.4827], ["Cu", "2c", 0.5, 0, 0.7455], ["Sn", "1a", 0, 0, 0.5655], ["Sn", "1b", 0.5, 0.5, 0.9247], ["Sn", "2c", 0.5, 0, 0.2409]], "relaxed_in": "r²SCAN", "starting_structure": "a calculated one from the Open Quantum Materials Database"}, "ground_state": {"method": "r²SCAN", "program": "dft", "energy_above_hull_meV_per_atom": 71, "magnetic_order": "none"}, "notes_on_the_results": {"notes": ["The plasma frequency is 2.67 eV in the ab plane and 1.68 along c, with a root mean square of 2.38. On their own k-mesh, these sums have 0.31 states per eV and atom at the Fermi level.", "The resistivity times λ is 27.6 × 10⁻¹⁶ Ω m² in the ab plane and 62.0 along c, with a harmonic mean of 33.8."]}, "run_times": {"this_property": ["r²SCAN single point with band energies, 2 runs (8 atoms, 294 k-points): 16 s (bands at 60 k-points) and 19 s (bands at 135 k-points) on 4 vCPUs (AMD EPYC).", "r²SCAN single point with band energies, 3 runs (8 atoms, 294 k-points): from 12 s (bands at 324 k-points) to 22 s (bands at 320 k-points) on 16 vCPUs, summing to 53 s.", "BoltzTraP2, band interpolation and Boltzmann transport, 3 runs (8 atoms, 4 bands): from 2 s (60 irreducible k-points) to 3 s (324 irreducible k-points) on 4 vCPUs (AMD EPYC), summing to 8 s.", "Together these used 17 vCPU-minutes."]}}